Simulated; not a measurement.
{"formula": "Eu2Ir3Ga9", "space_group": "Cmcm", "property": "relaxed structure and formation energy", "method": {"name": "r²SCAN", "program": "dft", "known_error": "On alloys and other crystals with few anions or none in our tests, it missed measured formation enthalpies by 0.05 eV per atom and volumes by 1.5% on average. Its competing phases and elements may have used any of our builds. Put on one zero, their energies agreed within 0.13 meV per atom in nine of ten, but about one magnetic run in fifty ended in another state."}, "notes": ["A learned potential took the relaxation's first steps, and DFT finished it. No distortion of lower symmetry was looked for, except any that an order of spins or orbitals brings, so the crystal may be unstable against one.", "The values with spin–orbit coupling rest on a further run, with no atom moved and the spins started along c. All the others leave it out.", "The hull is built from a list of measured and predicted phases of these elements, in the same method. Most of those were relaxed by a learned potential and then loosely by DFT, which in a few left the potential's cell as it was.", "In our tests the cohesive energies of 22 transition metals missed by 0.4 eV per atom on average, and a compound carries its elements' errors in proportion.", "The states at the Fermi level are averaged over about 0.1 eV.", "A label such as Ir1 counts that element's sites, in the structure's order.", "Our list of phases has no other structure of this formula, so none was compared.", "r²SCAN puts Eu's filled 4f levels too high, which narrows the gap of a compound of divalent Eu or closes it, and its volume can be 5% too small. It also binds trivalent Eu too weakly, by about 0.6 eV for each Eu atom beyond its usual error, in our test against measurement.", "r²SCAN can choose the wrong magnetic order in a metal."], "structure": {"cell": {"a": 13.029, "b": 7.568, "c": 9.688}, "sites": [["Eu", "8g", 0.1647, 0.1672, 0.25], ["Ir", "4a", 0, 0, 0], ["Ir", "8e", 0.3294, 0, 0], ["Ga", "4c", 0, 0.8701, 0.25], ["Ga", "8f", 0, 0.3358, 0.0608], ["Ga", "8g", 0.1033, 0.5611, 0.25], ["Ga", "16h", 0.1654, 0.1688, 0.574]], "relaxed_in": "r²SCAN", "before_relaxation": {"source": "a calculated one from the Materials Project", "space_group": "Cmcm", "cell": {"a": 13.023, "b": 7.575, "c": 9.728}, "sites": [["Eu", "8g", 0.1646, 0.1667, 0.25], ["Ir", "4a", 0, 0, 0], ["Ir", "8e", 0.3295, 0, 0], ["Ga", "4c", 0, 0.8693, 0.25], ["Ga", "8f", 0, 0.336, 0.0594], ["Ga", "8g", 0.1033, 0.5616, 0.25], ["Ga", "16h", 0.1653, 0.1692, 0.5726]]}}, "values": {"formation_energy_eV_per_atom": -0.662, "energy_above_hull_meV_per_atom": 0, "cohesive_energy_eV_per_atom": 4.32, "band_gap_eV": 0.0, "states_at_fermi_level_per_eV_per_atom": 0.48, "unenhanced_sommerfeld_coefficient_mJ_per_K2_per_mol_of_atoms": 1.14, "density_g_per_cm3": 10.49, "volume_Å3_per_atom": 17.06, "magnetic_order": "antiferromagnetic", "kind_of_order_is_decided_in_this_method": true, "net_moment_μB_per_formula_unit": 0.0, "formation_energy_with_spin_orbit_eV_per_atom": -0.66, "band_gap_with_spin_orbit_eV": 0.0, "states_at_fermi_level_with_spin_orbit_per_eV_per_atom": 0.54, "dimensions_of_bonding": 3, "is_polar": false, "nearest_neighbours_Å": {"Ir–Ga": 2.59, "Eu–Ga": 3.06}, "neighbours": {"Eu": "11 Ga at 3.06 to 3.14 Å and 6 Ir (4 at 3.47 and 2 at 3.49 Å)", "Ir1 and Ir2": "8 Ga at 2.59 to 2.62 Å and 4 Eu at 3.47 to 3.49 Å", "Ga1 and Ga3": "2 Ir at 2.61 to 2.62 Å, 6 Ga at 2.69 to 2.84 Å and 2 Eu at 3.09 to 3.13 Å", "Ga2": "3 Ir at 2.61 Å, 5 Ga (1 at 2.75, 2 at 2.82 and 2 at 2.84 Å) and 2 Eu at 3.10 Å", "Ga4": "3 Ir (1 at 2.59 and 2 at 2.61 Å), 5 Ga at 2.76 to 2.93 Å and 3 Eu (2 at 3.06 and 1 at 3.14 Å)"}, "lowest_mixture_of_other_formulas": [{"formula": "EuIr2Ga8", "space_group": "Pbam", "share_of_atoms": 0.566, "formation_energy_eV_per_atom": -0.508, "structure_is_from": "the Materials Project"}, {"formula": "Eu2Ir3Ga5", "space_group": "Ibam", "share_of_atoms": 0.371, "formation_energy_eV_per_atom": -0.704, "structure_is_by_analogy": true}, {"formula": "Eu3Ga8", "space_group": "Immm", "share_of_atoms": 0.063, "formation_energy_eV_per_atom": -0.585, "structure_is_from": "the Materials Project"}], "energy_above_that_mixture_meV_per_atom": -76}, "notes_on_the_results": {"notes": ["The formation energy is relative to distorted bcc Eu (antiferromagnetic in r²SCAN), fcc Ir and α-Ga.", "The relaxed crystal is itself among the listed phases, one from the Materials Project, and the Materials Project or the COD lists a sample in its space group."]}, "run_times": {"relaxation_and_ground_state": ["The learned potential PET-OMat, first guess at the structure, which DFT may not use (28 atoms): 9 s on 4 vCPUs (Intel Xeon).", "r²SCAN single point (28 atoms, 3×3×3 k-mesh, spin-polarised): 54 s on 4 vCPUs (Intel Xeon).", "r²SCAN single point, 20 runs (spin-polarised): from 22 s (28 atoms, 96 k-points, light settings) to 2.2 min (56 atoms, 42 k-points, light settings) on 16 vCPUs, summing to 18 min.", "r²SCAN relaxation, 2 runs (28 atoms, spin-polarised): 47 s (96 k-points, 6 steps) and 2.2 min (192 k-points, 4 steps) on 16 vCPUs (AMD EPYC).", "r²SCAN single point with band energies (28 atoms, 192 k-points, bands at 106 k-points, spin-polarised): 2.5 min on 16 vCPUs (AMD EPYC).", "r²SCAN single point with density of states (28 atoms, 48 k-points, 384-point k-mesh for the density of states, spin-polarised): 59 s on 16 vCPUs (AMD EPYC).", "r²SCAN+SOC single point with density of states (28 atoms, 48 k-points, 384-point k-mesh for the density of states): 3.9 min on 16 vCPUs (AMD EPYC).", "Together these used 7.8 vCPU-hours."]}}